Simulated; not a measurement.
{"step": "RhF* → Rh* + F*", "covered_by": "Si*, 16 in the cell, or 15.9 a nm²", "face": "Rh(111)", "about": "Part of a network of reactions for the thermal atomic layer deposition of Rh on itself. The slab was cut from the crystal at rev-vdW-DF2's lattice (a = 3.811 Å), and is 6.6 Å thick, with its lowest 50% of atoms held. In rev-vdW-DF2's tests of this slab with Cl, CO and an adatom, a finer k-mesh than the energies' moved an energy of adsorption by up to 0.01 eV (0.6%), a wider cell (where the site was the same) by 0.04 eV (2.1%), and more held layers by 0.06 eV (3.0%), where the percentages are of those energies' mean size. The clean slab has no moment in rev-vdW-DF2, but r²SCAN+rVV10 has a magnetic state that is 3 meV an atom lower, which isn't used.", "method": "Plane-wave PAW DFT in our DFT code. rev-vdW-DF2 made the structures and vibrations, from starts that learned potentials proposed, and r²SCAN+rVV10, optB88-vdW and RPBE are single points on those structures. optB88-vdW is close kin to rev-vdW-DF2, so their agreement shows little. RPBE has no dispersion, so it binds large fragments too weakly, to the slab and to each other. A star marks what is adsorbed. Energies are electronic, with no zero-point energy unless they say so. PET-MAD ran with D3 dispersion. The slab is Rh64, with its lowest 32 atoms held, in a cell of 1.01 nm² by 25 Å, with a dipole correction. Its k-mesh is 2×2 shifted for structures and 3×3 shifted for energies, which are extrapolated from a Gaussian smearing of 0.2 eV. Each energy had a search for lower electronic states. rev-vdW-DF2's also tested for a magnet, and the other methods have spin only where it found one. In a bond or a structure the slab's atoms are marked (s) and the layer's (l), and z is from the slab's highest atom under the layer alone. Atoms count as bonded within 1.22 times the sum of their covalent radii plus 0.1 Å, and hollows of different stacking aren't told apart. Wavenumbers are with the slab held still, so by the reduced mass the stretch of a bond to one of its atoms is too low, by up to about half where that atom is much the lighter. The layer is held still too, so the stretch of a heavy atom's bond to one of its light atoms can be several times too low. The layer serves as the surface. Its atoms stay near their places in the lowest arrangement found in which all touch the slab, and none of the slab's moves by over about 1.8 Å. Each energy is taken against that layer alone. Whatever the equation names is added to the whole layer. Whether such a layer would form, or last at a process's temperature, isn't tested here. Each reactant and product is at its lowest found, in a cell of its own with the whole layer.", "the_layer_alone_in_rev-vdW-DF2": {"copies_by_their_bonds": {"Si to 3 Rh": 16}, "contacts_of_bonding_length_between_copies": {"Si–Si": 48}}, "search": "The learned potential PET-MAD began 18 scans and 40 guesses with the bonds half made, and refined the lowest. DFT tried 2 of its lowest paths, and a lower one may exist. Moves between sites are taken to be faster than the step.", "known_errors": ["Against 15 barriers of small molecules on Ru, Rh, Ir and NiAl, derived from measurements (three are those of functionals that match molecular beams, one of them RPBE), the mean absolute error was 0.41 eV (46% of the mean size) in rev-vdW-DF2, 0.50 (55%) in r²SCAN+rVV10, 0.35 (39%) in optB88-vdW and 0.16 (18%) in RPBE. On average rev-vdW-DF2 put the 7 from the gas 0.56 eV (77%) too low, the 5 splittings on the surface 0.29 eV (31%) too low and the 3 recombinations 0.28 eV (22%) too high. In rev-vdW-DF2, 29 differences between them of over 0.2 eV (0.87 on average) were 58% off, and 86% had the right sign. So rev-vdW-DF2 missed our pass mark (0.2 eV and 25%, with differences under 50% off and 85% right in sign). RPBE met it. Trends between faces are barely tested. No measured case had a halogen, a precursor or a large ligand, or was on Mo or a silicide.", "In all 26 whole reactions that were checked against tabulated enthalpies (of metal halides, carbonyls and RuO₄), all four methods put the way from the gaseous precursor to the film too far uphill, by a mean 1.6 to 1.9 eV a molecule (47% to 57% of the mean size). Their spread doesn't show this error, and how it's shared among the steps is unknown.", "That check is of clean faces. Among spectators only two values were checked, water's binding among O on Ru and CO's barrier to burning among O on Rh (with 0.44 of a layer, against the measured 0.5), and the mean absolute error was 0.18 eV (20% of the mean size) in rev-vdW-DF2, 0.33 (37%) in r²SCAN+rVV10, 0.18 (21%) in optB88-vdW and 0.27 (30%) in RPBE. These are too few for a pass.", "A lower arrangement may exist. A fragment that is no step's reactant has seldom had such a start.", "Of 161 random states and tops on covered faces, a search twice as long from another seed found one lower by over 0.1 eV for 29 (18%), by 1.12 eV at most, and only a higher one for 25. It found one for 1 of the 2 that had none.", "In 14 random cases with no spin in the narrower cells, VASP's r²SCAN+rVV10 gave the saddles' heights over their two ends within 0.008 eV of this program's on average (1.0% of their mean size), and 0.04 eV at worst."], "outcome": "The top is a saddle that was converged on DFT's forces, with a negative curvature along its mode. DFT relaxations from its two sides gave the structures before and after it. Those could stop at 0.05 eV/Å, so either may be a shelf and no true minimum.", "top_above_the_reactants_eV": {"covered": {"rev-vdW-DF2": 0.21, "r²SCAN+rVV10": 0.31, "optB88-vdW": 0.18, "RPBE": 0.27, "range": "0.13 eV, 54% of their mean size (0.13 eV without RPBE)"}, "clean": {"rev-vdW-DF2": 0.75, "r²SCAN+rVV10": 0.7, "optB88-vdW": 0.69, "RPBE": 0.83}}, "top_above_the_products_eV": {"covered": {"rev-vdW-DF2": 0.88, "r²SCAN+rVV10": 1.12, "optB88-vdW": 0.86, "RPBE": 0.85, "range": "0.27 eV, 29% of their mean size (0.26 eV without RPBE)"}, "clean": {"rev-vdW-DF2": 0.11, "r²SCAN+rVV10": 0.17, "optB88-vdW": 0.09, "RPBE": 0.02}}, "reaction_energy_eV": {"covered": {"rev-vdW-DF2": -0.66, "r²SCAN+rVV10": -0.81, "optB88-vdW": -0.68, "RPBE": -0.58, "range": "0.23 eV, 34% of their mean size (0.15 eV without RPBE)", "signs": "agree"}, "clean": {"rev-vdW-DF2": 0.64, "r²SCAN+rVV10": 0.53, "optB88-vdW": 0.6, "RPBE": 0.81}}, "rise_of_the_top_from_the_clean_face_eV": {"rev-vdW-DF2": -2.08, "r²SCAN+rVV10": -2.23, "optB88-vdW": -2.04, "RPBE": -2.19, "range": "0.19 eV, 9% of their mean size (0.19 eV without RPBE)", "signs": "agree"}, "rates": {"about": "By transition-state theory, at kT/h over the highest in free energy of the top and the two sides, with no tunnelling, diffusion or count of equivalent paths. Where two fragments meet, a constant is per site, and is to be multiplied by both coverages. The adsorbate's atoms vibrate harmonically on a rigid slab, with imaginary modes and those under 50 cm⁻¹ raised to that, which understates the entropy of what is loosely bound. They leave out the layer's own vibrations and the entropy of its arrangements.", "°C": [200, 300, 400], "forward": {"rev-vdW-DF2_zero_point_change_to_the_top_eV": -0.01, "rev-vdW-DF2_prefactor_over_the_top_at_300_°C_per_s": "1.5e+12", "log10_rate_constant_per_s": {"rev-vdW-DF2": [10.0, 10.4, 10.7], "r²SCAN+rVV10": [9.0, 9.6, 10.0], "optB88-vdW": [10.4, 10.7, 10.9], "RPBE": [9.4, 9.9, 10.3], "range": [1.4, 1.1, 0.9], "range_without_RPBE": [1.4, 1.1, 0.9]}}, "backward": {"rev-vdW-DF2_zero_point_change_to_the_top_eV": -0.02, "rev-vdW-DF2_prefactor_over_the_top_at_300_°C_per_s": "7.3e+12", "log10_rate_constant_per_s": {"rev-vdW-DF2": [3.8, 5.4, 6.5], "r²SCAN+rVV10": [1.1, 3.2, 4.7], "optB88-vdW": [3.9, 5.5, 6.6], "RPBE": [4.0, 5.6, 6.7], "range": [2.9, 2.4, 2.0], "range_without_RPBE": [2.8, 2.3, 1.9]}}}, "in_rev-vdW-DF2": {"apart": {"RhF*": "Rh to 1 Rh and 3 Si", "Rh*": "Rh to 3 Si", "F*": "F to 1 Si"}, "along_the_path": {"before": {"eV_against_the_top_on_the_structures_mesh": -0.24, "parting_Rh1–F2_Å": 1.92, "bonded": "Rh to 1 Rh and 3 Si"}, "top": {"eV_against_the_top_on_the_structures_mesh": 0.0, "parting_Rh1–F2_Å": 2.05, "bonded": "Rh to 3 Si"}, "after": {"eV_against_the_top_on_the_structures_mesh": -0.92, "parting_Rh1–F2_Å": 3.08, "bonded": "Rh to 3 Si; F to 1 Si"}}, "at_the_top": {"bonds_to_the_slab_Å": {"Rh1–Si(l)": [2.23, 2.23, 2.32]}, "own_bonds_Å": {"Rh1–F2": 2.05}, "bader_charge_e": -1.34, "bader_charges_e": {"Rh1": -0.68, "F2": -0.66}, "work_function_eV": {"the_layer_alone": 5.14, "with_it": 5.39}, "wavenumbers_cm-1": "108i 91 126 165 214 420", "structure_Å": "Rh1 0.00 0.00 3.35; F2 -1.59 -0.91 4.25; Si(l) 1.60 0.93 1.96; Si(l) 0.21 -1.61 1.81; Si(l) -1.27 1.00 1.81"}}, "run_times": ["a search for a fragment's layers with the learned potential PET-MAD (84 atoms): 1,274 s on 16 vCPUs (AMD EPYC).", "anneals by molecular dynamics, and relaxations with a learned potential, and not DFT (80 atoms): 94 s on one shared H100.", "relaxations with a learned potential, and not DFT (80 atoms): 3 s on one shared H100.", "rev-vdW-DF2 relaxation of a slab in our DFT code, 5 runs (80 atoms): 31 to 125 s each on 16 vCPUs (AMD EPYC, Intel Xeon).", "rev-vdW-DF2 single point on a slab in our DFT code, with a search for lower electronic states, 4 runs (80 to 82 atoms): 25 to 755 s each on 16 vCPUs (AMD EPYC, Intel Xeon).", "a search for a fragment's poses with the learned potential PET-MAD (82 atoms): 137 s on 16 vCPUs (AMD EPYC).", "a search for a step's saddles with the learned potential PET-MAD (82 atoms): 823 s on 16 vCPUs (AMD EPYC).", "rev-vdW-DF2 search for a saddle and its ends in our DFT code, with the learned potential PET-MAD choosing the steps (82 atoms): 1,608 s on 16 vCPUs (Intel Xeon).", "r²SCAN+rVV10 single point on a slab in our DFT code, with a search for lower electronic states, 2 runs (80 to 82 atoms): 156 to 162 s each on 16 vCPUs (AMD EPYC).", "optB88-vdW single point on a slab in our DFT code, with a search for lower electronic states, 2 runs (80 to 82 atoms): 65 to 74 s each on 16 vCPUs (AMD EPYC, Intel Xeon).", "RPBE single point on a slab in our DFT code, with a search for lower electronic states, 2 runs (80 to 82 atoms): 55 to 101 s each on 16 vCPUs (Intel Xeon).", "rev-vdW-DF2 force constants of an adsorbate by finite differences in our DFT code (82 atoms): 376 s on 16 vCPUs (Intel Xeon)."]}